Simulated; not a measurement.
{"formula": "Rb3Nb2AsSe11", "space_group": "Cc", "property": "the gap and the moments in a hybrid functional", "method": {"name": "a hybrid functional, starting from the crystal as relaxed in r²SCAN+rVV10", "program": "dft", "settings": {"hybrid": "PBE0"}, "run_in": "PBE0", "as_run": ["The DFT code calculated the crystal as relaxed in r²SCAN+rVV10, with no atom moved, in PBE0, which has 25% exact exchange at every range, with the rest of exchange and correlation from PBE."], "in_general": "Bands and any moments are made self-consistent in the hybrid from the ground state's magnetic order, with atoms held and without spin–orbit coupling. The less a crystal screens, the more exact exchange it needs. In our tests against 125 nonmagnetic solids' measured gaps, HSE06 was mostly nearer where PBE0 gave under 5 eV, which averaged 0.5 too wide. PBE0 was nearer above. Beyond 6.5 eV both fell short. The DFT code gives the levels and the moments, and our own scripts find the band edges among them."}, "notes": ["The DFT code calculated the crystal as relaxed in r²SCAN+rVV10, with no atom moved, in PBE0, which has 25% exact exchange at every range, with the rest of exchange and correlation from PBE."], "structure": {"cell": {"a": 15.099, "b": 13.216, "c": 10.045, "beta": 99.97}, "sites": [["Rb", "4a", 0, 0.0676, 0], ["Rb", "4a", 0.1114, 0.4211, 0.7562], ["Rb", "4a", 0.2482, 0.0783, 0.6703], ["Nb", "4a", 0.1993, 0.2283, 0.2735], ["Nb", "4a", 0.3822, 0.2957, 0.0871], ["As", "4a", 0.4641, 0.1577, 0.8219], ["Se", "4a", 0.0334, 0.168, 0.6738], ["Se", "4a", 0.0882, 0.3101, 0.0775], ["Se", "4a", 0.1176, 0.343, 0.4311], ["Se", "4a", 0.1298, 0.0792, 0.3315], ["Se", "4a", 0.2028, 0.2056, 0.0145], ["Se", "4a", 0.296, 0.4635, 0.0263], ["Se", "4a", 0.3052, 0.4059, 0.2493], ["Se", "4a", 0.3307, 0.2514, 0.4792], ["Se", "4a", 0.3679, 0.1613, 0.2927], ["Se", "4a", 0.3948, 0.3198, 0.8294], ["Se", "4a", 0.3943, 0.1, 0.0102]], "relaxed_in": "r²SCAN+rVV10", "starting_structure": "a measured one from the Crystallography Open Database"}, "values": {"band_gap_by_PBE0_in_eV": 2.63}, "notes_on_the_results": {"notes": ["Band gap (PBE0): 2.63 eV, indirect, from Γ to a point near k = (0.88, 0.06, −0.54). The least direct gap is 2.70 eV, at a point near k = (0.67, 0, 0.42). r²SCAN+rVV10's own gap is 1.43 eV, and its least direct gap is 1.50 eV. Here k is in the reciprocal axes of the conventional cell."]}, "run_times": {"this_calculation": ["PBE0 single point with band energies (34 atoms, 8 k-points, bands at 5 k-points): 2.0 min on 32 vCPUs (AMD EPYC)."]}}